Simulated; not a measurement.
{"formula": "CoRuZnGa", "space_group": "I-4m2", "property": "plasma frequency and Fermi velocity", "method": {"name": "r²SCAN", "program": "The DFT code and BoltzTraP2 26.3.1", "known_error": "In our tests on 28 metals, its plasma frequencies missed the measured ones by 13% in the median and were mostly too high, most of all in the magnets Fe and FeSn, at 1.7 and 2.6 times the measured."}, "notes": ["BoltzTraP2 interpolated the bands from 192 irreducible k-points. The sums over the Fermi surface are at 300 K, without spin–orbit coupling. The plasma frequency is Drude's, unscreened. All electrons are taken to have one mean free path λ, which isn't calculated. Correlations that make electrons heavier are left out.", "These are the figures of the magnetic order that is given, and can change much with that order.", "The remaining notes are on the crystal's structure and ground state.", "r²SCAN puts the magnetic metals Cr, Fe and Co too low in energy beside many of their compounds, so one that has been made can seem unstable, most of all where that element is among its competing phases.", "r²SCAN can give a metal moments that are too large, or that the real one lacks, and can choose the wrong order."], "values": {"plasma_frequency_eV": 4.44, "rms_fermi_velocity_1e5_m_per_s": 4.95, "resistivity_times_mean_free_path_1e-16_ohm_m2": 12.8, "lowest_plasma_frequency_eV": 4.17, "highest_plasma_frequency_eV": 4.56, "resistivity_times_mean_free_path_along_best_axis_1e-16_ohm_m2": 12.2, "resistivity_times_mean_free_path_along_worst_axis_1e-16_ohm_m2": 14.3}, "structure": {"cell": {"a": 3.979, "c": 6.559}, "sites": [["Co", "2a", 0, 0, 0], ["Ru", "2b", 0, 0, 0.5], ["Zn", "2c", 0, 0.5, 0.25], ["Ga", "2d", 0, 0.5, 0.75]], "relaxed_in": "r²SCAN", "starting_structure": "a calculated one from the Alexandria database"}, "ground_state": {"method": "r²SCAN", "program": "dft", "energy_above_hull_meV_per_atom": 111, "magnetic_order": "antiferromagnetic"}, "notes_on_the_results": {"notes": ["The plasma frequency is 4.56 eV in the ab plane and 4.17 along c, with a root mean square of 4.44. On their own k-mesh, these sums have 0.40 states per eV and atom at the Fermi level.", "The resistivity times λ is 12.2 × 10⁻¹⁶ Ω m² in the ab plane and 14.3 along c, with a harmonic mean of 12.8.", "The remaining notes are on the crystal's structure and ground state.", "The crystal's relaxation began in space group F-43m with 4 atoms in the primitive cell, and didn't keep that symmetry."]}, "run_times": {"this_property": ["r²SCAN single point with band energies, 3 runs (8 atoms, 810 k-points, spin-polarised): from 10 s (bands at 75 k-points) to 33 s (bands at 320 k-points) on 16 vCPUs (AMD EPYC), summing to 60 s.", "BoltzTraP2, band interpolation and Boltzmann transport, 2 runs (8 atoms, 12 bands): 10 s (75 irreducible k-points) and 10 s (192 irreducible k-points) on 4 vCPUs (Intel Xeon).", "Together these used 17 vCPU-minutes."]}}